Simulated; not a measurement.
{"formula": "Zn2TeSe", "space_group": "Cm", "property": "point defect", "of": {"defect": "Li on Zn's site", "site": ["Zn", "2a", 0.7463, 0, 0.2215]}, "method": {"name": "HSE06 supercell at one k-point, with the atoms held where r²SCAN+rVV10 left them after a search in PBEsol, and corrected for its size", "program": "VASP 6.6.1, with our DFT code for the band gap and the permittivities, and pydefect 0.10.1 for the correction", "known_error": "Only two deep acceptors' levels were checked, which were 0.06 and 0.13 eV deeper than measured."}, "notes": ["Only the nearest neighbours are listed, so longer bonds may be left out.", "A shallow level's depth isn't the hybrid's own, since the model takes its mass and permittivity from the study in r²SCAN.", "The remaining notes are on the crystal's structure and ground state.", "The gap in r²SCAN+rVV10 is typically 20 to 30% too narrow, by our tests.", "With spin–orbit coupling a gap in r²SCAN+rVV10 is usually too narrow, so it needn't be nearer the real one than the gap without."], "caution": "Some of these results are doubtful; see the notes after them.", "structure": {"cell": {"a": 13.736, "b": 4.154, "c": 7.17, "beta": 100.22}, "sites": [["Zn", "2a", 0, 0, 0], ["Zn", "2a", 0.2363, 0, 0.7482], ["Zn", "2a", 0.4827, 0, 0.4668], ["Zn", "2a", 0.7463, 0, 0.2215], ["Te", "2a", 0.4301, 0, 0.8009], ["Te", "2a", 0.6761, 0, 0.54], ["Se", "2a", 0.1819, 0, 0.0543], ["Se", "2a", 0.9276, 0, 0.2906]], "relaxed_in": "r²SCAN+rVV10", "starting_structure": "a calculated one from the Alexandria database"}, "values": {"host_band_gap_eV": 2.1, "stable_charges": [0, -1], "transition_levels": [{"charges": "0/-1", "above_valence_band_eV": 0.05, "below_conduction_band_eV": 2.05, "kind": "shallow acceptor"}]}, "ground_state": {"method": "r²SCAN+rVV10", "program": "our DFT code", "energy_above_hull_meV_per_atom": 18, "magnetic_order": "none"}, "notes_on_the_results": {"notes": ["Charges from +1 to −1 were calculated, in a supercell of 48 atoms whose images lie 11.0 Å apart. There, at one mean-value k-point, away from Γ, VASP relaxed ten defect structures with PBEsol, and then, with r²SCAN+rVV10, the best at each charge that the defect held. A relaxation stops, often at its first step in the second functional, once it is predicted to gain under 4 meV more in the first or 8 meV in the second, and that gain is counted. One that runs out of steps may have up to 50 meV left. The size correction (after Kumagai and Oba) uses a static permittivity of 9.9 to 10.1 by axis. Of three sites it is on the one that is lowest at a charge of −1, by 0.13 and 0.23 eV in PBEsol. Its other charges were started only there, and on another site its levels may differ. Of the four sites that Zn has, only three were calculated.", "VASP then ran HSE06 on two of the defect's structures and on the perfect cell, with the atoms held. Those are the states that were stable in r²SCAN or might become so, and the hybrid hasn't tested any other charge. The valence-band top is the perfect cell's highest level, moved by r²SCAN's step from its k-point to the true top, and the gap of 2.1 eV is HSE06's by our DFT code. These values leave out spin–orbit coupling, which narrows the ground state's gap by 0.17 eV.", "As the Fermi level rises through the gap, the defect's charge goes from 0 to −1. (0/−1) is shallow: no deeper state of its hole was found, and a hydrogen-like model with a calculated band mass of 0.36 free-electron masses binds it by roughly 0.049 eV. No positive state was found to be stable in the gap.", "Counting from the valence-band top, the study from r²SCAN+rVV10's energies, in the same gap, has (0/−1) shallow, about 0.049 eV from the valence-band top by a hydrogen-like model.", "At a charge of −1, it has 3 Se at 2.46 to 2.51 Å and 1 Te at 2.69 Å, where Zn had 3 Se at 2.45 to 2.48 Å and 1 Te at 2.63 Å.", "In HSE06 some of the charge is in a band at a charge of 0, so that state is left out.", "These further numbers aren't settled. A state at a charge of 0 isn't counted, since some of the charge is in a band. If it is counted, then by HSE06's own states, at 0 and −1, (0/−1) lies 0.10 eV above the valence-band top. The energy of so spread a hole depends on the cell. At its one k-point, the perfect crystal's highest filled level lies 0.22 eV below the valence-band top, and the hole gains up to 0.11 eV by exchange with itself.", "Another form of this crystal is 4 meV per atom lower, so this one may be unstable to a distortion that this supercell can't hold."]}, "run_times": {"this_property": ["Our DFT code, r²SCAN single point, 2 runs (8 atoms): 9 s (60 k-points) and 20 s (192 k-points) on 4 vCPUs (AMD EPYC).", "Our DFT code, r²SCAN single point with band energies, 4 runs (8 atoms): from 11 s (60 k-points, bands at 15 k-points) to 27 s (60 k-points, bands at 108 k-points) on 4 vCPUs (AMD EPYC), summing to 63 s.", "Our DFT code, HSE06 single point with band energies (8 atoms, 64 k-points, bands at 1 k-point): 72 s on 16 vCPUs (AMD EPYC).", "Our DFT code, r²SCAN DFPT Γ-point phonons, permittivity and Born charges with their ground state (8 atoms, 80 k-points, 480-point k-mesh for the density and further k-points of its own for the field's response): 2.2 min on 16 vCPUs (AMD EPYC).", "pydefect, finite-size charge corrections, 10 runs: 2 to 3 s each on 4 vCPUs, summing to 23 s.", "Its runs, timed or not, include those on the perfect crystal, and the semilocal search for the defect's structures."]}}